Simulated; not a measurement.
{"formula": "Fe0.5Ti1.5O3", "space_group": "R-3c", "property": "random alloy", "of": {"alloy": "(Fe1-xTix)2O3", "x": 0.75}, "method": {"name": "r²SCAN+U (U = 1.4 eV on Ti and 2.5 eV on Fe) on a special quasirandom cell of 60 atoms, at 0 K and without the entropy of mixing; the gap is HSE06's without spin–orbit coupling, from that cell's highest filled level to its lowest empty one", "program": "The DFT code, and icet 4.0 for the arrangement", "known_error": "In our tests on 44 magnetic insulators of 3d metals, HSE06 missed the measured gap, mostly an edge of absorption, by 0.7 eV on average, and was usually too wide."}, "notes": ["The gap is that of one small arrangement, whose outermost levels may lie on a few atoms, so it can differ in a larger cell.", "HSE06 can hold up the moments of an open d shell, and open a false gap in a compound that is really a metal, or make a real gap far too wide.", "r²SCAN+U can choose the wrong magnetic order for an end member, or give one to a crystal that really has none.", "The distances are means over each shared site's 6 nearest atoms.", "The formation energy is relative to Ti's fitted energy, Fe's fitted energy and O₂'s fitted energy.", "The TiO₂ on the hull lies 8 meV per atom below its usual form, which is in space group P4_2/mnm (COD 9001681)."], "caution": "Some of these results are doubtful; see the notes after them.", "values": {"band_gap_eV": 1.56, "mixing_energy_meV_per_atom": -69.2, "interaction_parameter_eV_per_shared_site": -0.922, "formation_energy_eV_per_atom": -2.853, "net_spin_moment_μB_per_atom": null, "mean_sizes_of_spin_moments_in_atomic_spheres_μB": {"Ti": 0.42, "Fe": 3.4}, "density_g_per_cm3": 4.59, "volume_Å3_per_atom": 10.68, "volume_above_vegards_law_percent": 0.3, "mean_nearest_neighbour_distances_Å": {"Fe–O": 2.15, "Ti–O": 2.04}}, "structure": {"cell": {"a": 5.142, "c": 13.997}, "sites": [[{"Fe": 0.25, "Ti": 0.75}, "12c", 0, 0, 0.1471], ["O", "18e", 0.3056, 0, 0.25]], "relaxed_in": "r²SCAN+U", "starting_structure": "one between the relaxed Fe2O3 and Ti2O3, both begun in the structure of Fe2O3, which is a measured one from the Crystallography Open Database"}, "ground_state": {"method": "r²SCAN+U", "program": "dft", "energy_above_hull_meV_per_atom": 119}, "notes_on_the_results": {"notes": ["Those differ slightly, which adds to the error of any difference between the runs, and can by itself fail a check.", "Among measured and predicted phases the hull is of TiO2 (I4_1/amd) and Fe, and lies 188 meV per atom below the end members in this structure, from which the mixing energy is taken.", "The cell's spins were started in the antiferromagnetic order that was found for Fe2O3, with its ions' orbitals filled as in the end members. No other start was tried, so a lower state may exist, and a real alloy's spins may be disordered. The mixing energy is taken from each end member's own lowest state, which for Ti2O3 is antiferromagnetic.", "The cell's net moment of 0.20 μB per atom doesn't count as a value, since it depends on how this one arrangement shares the atoms between the two directions of spin.", "A U can give moments to a compound with one d electron that really has none, as it does the metal SrVO₃, and VO₂, whose ions really pair. An end member here has similarly small moments, so the alloy's values may share that doubt.", "The structure is the supercell's average, in Fe2O3's symmetry, and the atoms lie up to 0.19 Å from its sites. A learned potential took the relaxation's first steps, and DFT finished it.", "The lowest calculated mixture of competing phases rests on the fitted energy of Fe, with which that metal's compounds are usually off by 0.1 eV for each of its atoms, and seldom by over 0.3. Alloys and other metal-rich compounds of Fe are left out in r²SCAN+U, and one of them might lower the mixture."]}, "run_times": {"this_property": ["r²SCAN+U single point, 18 runs: from 4 s (10 atoms, 108 k-points, spin-polarised, light settings) to 15 s (10 atoms, 432 k-points, spin-polarised) on 4 vCPUs, summing to 2.4 min.", "r²SCAN+U relaxation (10 atoms, 108 k-points, spin-polarised, 5 steps): 8 s on 4 vCPUs (Intel Xeon 6975P-C).", "r²SCAN+U relaxation (10 atoms, 108 k-points, spin-polarised, 6 steps): 4 s on 16 vCPUs (AMD EPYC 9R45).", "r²SCAN+U single point with band energies, 3 runs (10 atoms, 432 k-points, spin-polarised): from 12 s (bands at 61 k-points) to 25 s (bands at 94 k-points) on 4 vCPUs, summing to 59 s.", "The learned potential PET-MAD, first guess at the structure, which DFT may not use (10 atoms): 12 s on 4 vCPUs (AMD EPYC).", "r²SCAN+U single point, 10 runs (10 atoms, spin-polarised): from 9 s to 63 s (both of those: 108 k-points) on 4 vCPUs (AMD EPYC), summing to 3.7 min.", "r²SCAN+U single point, 2 runs (20 atoms, 200 k-points, spin-polarised, light settings): 18 to 50 s each on 16 vCPUs (AMD EPYC).", "r²SCAN+U search for the lowest filling of the orbitals, 9 runs (spin-polarised, light settings): from 16 s (20 atoms, 12 k-points) to 5.1 min (10 atoms, 3×3×3 k-mesh) on 4 vCPUs (AMD EPYC), summing to 16 min.", "r²SCAN+U single point, 41 runs: from 6 s (10 atoms, 6×6×6 k-mesh, light settings) to 3.4 min (10 atoms, 6×6×6 k-mesh, spin-polarised, light settings) on 4 vCPUs (AMD EPYC), summing to 21 min.", "r²SCAN+U single point, 37 runs (spin-polarised): from 6 s (10 atoms, 8×8×8 k-mesh) to 10 min (60 atoms, 4×4×4 k-mesh) on 16 vCPUs, summing to 21 min.", "r²SCAN+U relaxation, 33 runs: from 7 s (10 atoms, 108 k-points, spin-polarised, 2 steps) to 71 s (20 atoms, 98 k-points, spin-polarised, 15 steps) on 16 vCPUs, summing to 14 min.", "r²SCAN+U relaxation (10 atoms, 50 k-points, spin-polarised, 11 steps): 40 s on 4 vCPUs (AMD EPYC).", "r²SCAN+U single point with band energies, 6 runs (spin-polarised): from 23 s (20 atoms, 192 k-points, bands at 16 k-points) to 20 min (60 atoms, 4×4×4 k-mesh, bands at 143 k-points) on 16 vCPUs (AMD EPYC), summing to 45 min.", "The learned potential PET-OMat, relaxations of the shaken end members, with the choice of their supercell (60 atoms): 18 s on 4 vCPUs (AMD EPYC).", "icet and the learned potential PET-OMat, search for a special quasirandom structure, and its relaxation to start DFT from (60 atoms): 32 s on 4 vCPUs (AMD EPYC).", "r²SCAN+U relaxation, with its SCF unconverged, 3 runs (60 atoms, 3×3×3 k-mesh, spin-polarised): 14 to 15 min each on 16 vCPUs (AMD EPYC), summing to 45 min.", "r²SCAN+U relaxation, unconverged, 2 runs (60 atoms, 3×3×3 k-mesh, spin-polarised, 6 steps): 55 to 69 min each on 32 vCPUs (AMD EPYC).", "r²SCAN+U relaxation (60 atoms, 3×3×3 k-mesh, spin-polarised, 3 steps): 26 min on 32 vCPUs (AMD EPYC).", "HSE06 single point with band energies (60 atoms, 12 k-points, bands at 4 k-points, spin-polarised): 47 min on 32 vCPUs (AMD EPYC).", "PBEsol+U single point, 2 runs (60 atoms, 8 k-points, spin-polarised): 34 to 35 s each on 16 vCPUs (AMD EPYC).", "PBEsol+U search for the lowest filling of the orbitals (60 atoms, 8 k-points, spin-polarised, light settings): 13 min on 16 vCPUs (AMD EPYC).", "HSE06 single point with band energies (60 atoms, 12 k-points, bands at 4 k-points, spin-polarised): 3.5 min on 32 vCPUs (AMD EPYC).", "Together these used 147 vCPU-hours.", "Its runs, timed or not, include those on its pure end members."]}}